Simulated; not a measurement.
{"fragment": "RhCl(CO)2", "formula": "RhC2O2Cl", "covered_by": "Rh*, 16 in the cell, or 15.8 a nm²", "face": "RhAl(110)", "about": "Part of a network of reactions for the thermal atomic layer deposition of RhAl on itself. The slab was cut from the crystal at rev-vdW-DF2's lattice (a = 2.990 Å), and is 6.4 Å thick, with its lowest 50% of atoms held and Al and Rh outermost. In rev-vdW-DF2 it had the lowest surface energy of 8 endings of 5 low-index faces that aren't polar, each in its smallest cell, at chemical potentials midway between those of the film's equilibria with its two neighbouring solids. In rev-vdW-DF2's tests of this slab with Cl, CO and an adatom, a finer k-mesh than the energies' moved an energy of adsorption by up to 0.04 eV (2.3%), a wider cell (where the site was the same) by 0.009 eV (0.5%), and more held layers by 0.06 eV (3.7%), where the percentages are of those energies' mean size.", "method": "Plane-wave PAW DFT in our DFT code. rev-vdW-DF2 made the structures and vibrations, from starts that learned potentials proposed, and r²SCAN+rVV10, optB88-vdW and RPBE are single points on those structures. optB88-vdW is close kin to rev-vdW-DF2, so their agreement shows little. RPBE has no dispersion, so it binds large fragments too weakly, to the slab and to each other. A star marks what is adsorbed. Energies are electronic, with no zero-point energy unless they say so. PET-MAD ran with D3 dispersion. The slab is Al32Rh32, with its lowest 32 atoms held, in a cell of 1.01 nm² by 25 Å, with a dipole correction. Its k-mesh is 2×2 shifted for structures and 3×3 for energies, which are extrapolated from a Gaussian smearing of 0.2 eV. Each energy had a search for lower electronic states. rev-vdW-DF2's also tested for a magnet, and the other methods have spin only where it found one. In a bond or a structure the slab's atoms are marked (s) and the layer's (l), and z is from the slab's highest atom under the layer alone. Atoms count as bonded within 1.22 times the sum of their covalent radii plus 0.1 Å, and hollows of different stacking aren't told apart. Wavenumbers are with the slab held still, so by the reduced mass the stretch of a bond to one of its atoms is too low, by up to about half where that atom is much the lighter. The layer is held still too, so the stretch of a heavy atom's bond to one of its light atoms can be several times too low. The layer serves as the surface. Its atoms stay near their places in the lowest arrangement found in which all touch the slab, and none of the slab's moves by over about 1.8 Å. Each energy is taken against that layer alone. Whatever the equation names is added to the whole layer. Whether such a layer would form, or last at a process's temperature, isn't tested here.", "the_layer_alone_in_rev-vdW-DF2": {"copies_by_their_bonds": {"Rh to 1 Al and 2 Rh": 6, "Rh to 2 Al and 1 Rh": 6, "Rh to 2 Al and 2 Rh": 4}, "contacts_of_bonding_length_between_copies": {"Rh–Rh": 44}}, "known_errors": ["Against 9 binding energies of H, O and small molecules on Ru, Rh and Ir, derived from measurements, the mean absolute error was 0.33 eV (29% of the mean size) in rev-vdW-DF2, 0.49 (43%) in r²SCAN+rVV10, 0.33 (29%) in optB88-vdW and 0.29 (25%) in RPBE. In rev-vdW-DF2, all of them were too strong. RPBE's error is mostly that of NH₃ and two alkanes, which it binds too weakly or not at all. In rev-vdW-DF2, 7 differences between them of over 0.2 eV (0.61 on average) were 25% off, and 100% had the right sign. So rev-vdW-DF2 missed our pass mark (0.2 eV and 25%, with differences under 50% off and 85% right in sign). Trends between faces are barely tested. No measured case had a halogen, a precursor or a large ligand, or was on Mo or a compound.", "In all 26 whole reactions that were checked against tabulated enthalpies (of metal halides, carbonyls and RuO₄), all four methods put the way from the gaseous precursor to the film too far uphill, by a mean 1.6 to 1.9 eV a molecule (47% to 57% of the mean size). Their spread doesn't show this error, and how it's shared among the steps is unknown.", "That check is of clean faces. Among spectators only two values were checked, water's binding among O on Ru and CO's barrier to burning among O on Rh (with 0.44 of a layer, against the measured 0.5), and the mean absolute error was 0.18 eV (20% of the mean size) in rev-vdW-DF2, 0.33 (37%) in r²SCAN+rVV10, 0.18 (21%) in optB88-vdW and 0.27 (30%) in RPBE. These are too few for a pass.", "A lower arrangement may exist. A fragment that is no step's reactant has seldom had such a start.", "Of 161 random states and tops on covered faces, a search twice as long from another seed found one lower by over 0.1 eV for 29 (18%), by 1.12 eV at most, and only a higher one for 25. It found one for 1 of the 2 that had none.", "In 14 random cases with no spin in the narrower cells, VASP's r²SCAN+rVV10 gave the saddles' heights over their two ends within 0.008 eV of this program's on average (1.0% of their mean size), and 0.04 eV at worst."], "search": "The learned potential PET-MAD relaxed 112 starts, and then 96 changes to the lowest. The starts brought the free molecule down onto the layer, and as that could bond its centre to the surface, 72 more were docked. Another learned potential relaxed the lowest again, with more starts. DFT relaxed 5 of the proposed structures.", "reaction": "RhCl(CO)2(g) → RhCl(CO)2*", "its_energy_eV": {"covered": {"rev-vdW-DF2": -4.02, "r²SCAN+rVV10": -4.54, "optB88-vdW": -4.01, "RPBE": -2.48, "range": "2.06 eV, 55% of their mean size (0.53 eV without RPBE)", "signs": "agree"}}, "in_rev-vdW-DF2": {"bonded": "Rh to 3 Rh; C to 1 Rh (×2); Cl to 1 Rh", "bonds_to_the_slab_Å": {"Rh1–Rh(l)": [2.58, 2.69, 2.71], "C2–Rh(l)": [1.95], "C4–Rh(l)": [1.92], "Cl6–Rh(l)": [2.37]}, "own_bonds_Å": {"Rh1–C2": 2.01, "C2–O3": 1.18, "Rh1–C4": 2.02, "C4–O5": 1.18, "Rh1–Cl6": 2.43}, "bader_charge_e": -0.5, "bader_charges_e": {"Rh1": 0.37, "C2": 0.82, "O3": -1.07, "C4": 0.87, "O5": -1.07, "Cl6": -0.42}, "work_function_eV": {"the_layer_alone": 5.35, "with_it": 5.74}, "wavenumbers_cm-1": "43 57 64 89 94 160 204 210 212 234 370 403 410 425 449 481 1801 1827", "structure_Å": "Rh1 0.00 0.00 4.11; C2 1.99 0.25 4.14; O3 2.75 0.30 5.04; C4 0.15 -2.01 4.11; O5 0.31 -2.71 5.04; Cl6 -2.40 -0.02 4.47; Rh(l) -0.92 0.60 1.78; Rh(l) -0.01 -1.88 2.20; Rh(l) 1.88 0.36 2.20; Rh(l) -3.31 -0.46 2.32"}, "notes": ["So that value says nothing of the layer's effect, and isn't given."], "doubts": ["Some of these results are doubtful; see the notes after them."], "notes_on_the_results": {"doubts": ["RhCl(CO)2* moves distant atoms of the slab or the layer by up to 0.41 Å, so its energy may include a change of the face itself."]}, "run_times": ["a search for a fragment's layers with the learned potential PET-MAD (88 atoms): 1,387 s on 16 vCPUs (AMD EPYC).", "anneals by molecular dynamics, and relaxations with a learned potential, and not DFT (80 atoms): 131 s on one shared H100.", "relaxations with a learned potential, and not DFT, 2 runs (80 to 86 atoms): 2 to 31 s each on one shared H100.", "rev-vdW-DF2 relaxation of a slab in our DFT code, 10 runs (80 to 86 atoms): 70 to 244 s each on 16 vCPUs (AMD EPYC, Intel Xeon).", "rev-vdW-DF2 single point on a slab in our DFT code, with a search for lower electronic states, 5 runs (80 to 86 atoms): 24 to 495 s each on 16 vCPUs (AMD EPYC, Intel Xeon).", "a search for a fragment's poses with the learned potential PET-MAD (86 atoms): 815 s on 16 vCPUs (AMD EPYC).", "r²SCAN+rVV10 single point on a slab in our DFT code, with a search for lower electronic states, 2 runs (80 to 86 atoms): 114 to 124 s each on 16 vCPUs (AMD EPYC, Intel Xeon).", "optB88-vdW single point on a slab in our DFT code, with a search for lower electronic states, 2 runs (80 to 86 atoms): 48 to 56 s each on 16 vCPUs (Intel Xeon).", "RPBE single point on a slab in our DFT code, with a search for lower electronic states, 2 runs (80 to 86 atoms): 41 to 63 s each on 16 vCPUs (AMD EPYC).", "rev-vdW-DF2 force constants of an adsorbate by finite differences in our DFT code (86 atoms): 458 s on 16 vCPUs (AMD EPYC)."]}